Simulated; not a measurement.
{"formula": "Sc4HfN5", "space_group": "Immm", "property": "electric field gradients and quadrupole couplings", "method": {"name": "r²SCAN", "program": "dft", "known_error": "In our tests on 74 crystals, 83 quadrupole couplings of various elements lay typically 10% from the measured ones, and within 25% four times in five, though small ones can be far off."}, "notes": ["The gradients are for atoms at rest. Vzz is the tensor's principal value of largest size. A coupling is the size of eQVzz/h, for the isotope's tabulated quadrupole moment Q (Stone, IAEA, INDC(NDS)-0833, 2021). A site's number counts its element's sites in the structure's order.", "Spin–orbit coupling is left out, which can move the gradients at and beside Hf. In our tests it moved some heavy elements' by next to nothing, and Bi's in Bi₂Se₃ by over half."], "caution": "Some of these results are doubtful; see the notes after them.", "structure": {"cell": {"a": 3.184, "b": 4.491, "c": 15.931}, "sites": [["Sc", "4i", 0, 0, 0.2014], ["Sc", "4i", 0, 0, 0.3979], ["Hf", "2a", 0, 0, 0], ["N", "2d", 0.5, 0, 0.5], ["N", "4j", 0.5, 0, 0.0974], ["N", "4j", 0.5, 0, 0.2998]], "relaxed_in": "r²SCAN", "starting_structure": "a calculated one from the Alexandria database"}, "values": {"sites": {"Sc1": {"Vzz_1e21_V_per_m2": -0.93, "asymmetry": 0.05, "Vzz_axis": "along b (towards a neighbouring N)", "isotope": "45Sc", "quadrupole_coupling_size_MHz": 4.95, "highest_NQR_line_MHz": 1.06}, "Sc2": {"Vzz_1e21_V_per_m2": 0.16, "asymmetry": 0.22, "Vzz_axis": "along b (towards a neighbouring N)", "isotope": "45Sc", "quadrupole_coupling_size_MHz": 0.845, "highest_NQR_line_MHz": 0.18}, "Hf": {"Vzz_1e21_V_per_m2": 4.23, "asymmetry": 0.18, "isotope": "177Hf", "quadrupole_coupling_size_MHz": 345, "highest_NQR_line_MHz": 73.6}, "N1": {"Vzz_1e21_V_per_m2": -0.15, "asymmetry": 0.33, "isotope": "14N", "quadrupole_coupling_size_MHz": 0.073, "highest_NQR_line_MHz": 0.061}, "N2": {"Vzz_1e21_V_per_m2": 0.12, "asymmetry": 0.05, "isotope": "14N", "quadrupole_coupling_size_MHz": 0.059, "highest_NQR_line_MHz": 0.045}, "N3": {"Vzz_1e21_V_per_m2": -0.13, "asymmetry": 0.34, "isotope": "14N", "quadrupole_coupling_size_MHz": 0.065, "highest_NQR_line_MHz": 0.054}}}, "ground_state": {"method": "r²SCAN", "program": "dft", "energy_above_hull_meV_per_atom": 6, "magnetic_order": "none"}, "notes_on_the_results": {"notes": ["At Hf, N1, N2 and N3, a coarser mesh of k-points may change the gradient by up to a quarter, or by 0.04 × 10²¹ V/m² where it is small."]}, "run_times": {"this_property": ["r²SCAN single point with electric field gradients, 2 runs (10 atoms): 11 s (1,620 k-points) and 17 s (3,840 k-points) on 16 vCPUs (AMD EPYC)."]}}